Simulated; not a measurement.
{"material": "Sr(111) on W₂B(101) (CuAl₂ structure)", "family": "metal films on borides", "design": {"metal": "Sr(111)", "substrate": "W2B(101)"}, "interface": "Sr(111) on W₂B(101) (CuAl₂ structure)", "metal_structure": "fcc", "model": "A clean film on a clean face, at 0 K. It is strained to a common cell with at least six of its atoms to a layer, and never to a smaller one or a multiple of that, even where the two lattices match, so it usually meets the face at many different sites. The work of adhesion is the work to part them, or twice the metal's surface energy if that is less. The contact angle follows from it by the Young–Dupré equation.", "method": "r²SCAN+rVV10 with PAW at 450 eV, in the DFT code. The learned potential PET-MAD searched for the face's reconstruction and the film's placing, and DFT relaxed the lowest that it found, with the ceramic's lower half held and the film's outer layers rigid. There is no dipole correction. Each material's crystal and surface energy, and an insulator's band edges, were calculated once beforehand, and aren't among this design's timed runs.", "check_against_measurements": {"summary": "The work of adhesion was compared with published wetting, mostly read at second hand (Samsonov 1973, Passerone 2006 and 2007, and others). Nearly all is of liquid drops, whose works were divided by 0.78, the median ratio of the liquids' measured tensions to the calculated surface energies. On 18 pairs, changes were 1.21 J/m² off, against 1.36 for predicting none. All 18 were calculated to wet fully, though 13 were measured at over 90°, perhaps on oxidised faces. Each value is then twice the metal's surface energy, whatever the substrate. With one disputed pair, Cu on TiB₂, the method is no better than predicting no change. The height is unchecked. Those pairs are all on TiB₂, ZrB₂ and HfB₂, so the other borides are unchecked, as are films of Sb, Bi and compounds.", "properties": {"work of adhesion": {"bar": "missed, with an error in a change of 1.21 J/m² where at most 0.45 was allowed, and 55% of signs right where 80% were needed", "least_change_taken_as_resolved": "1.3 J/m²"}}}, "work_of_adhesion_J_per_m2": 0.86, "work_to_part_J_per_m2": 2.44, "work_to_part_before_sides_relax_J_per_m2": 2.61, "work_to_part_by_PET_MAD_J_per_m2": 1.94, "given_back_as_sides_relax_J_per_m2": {"film": 0.09, "ceramic": 0.09}, "contact_angle_degrees": 0, "metal_surface_energy_J_per_m2": 0.43, "ceramic_surface_energy_mean_of_both_faces_J_per_m2": 3.9, "first_layer_above_highest_ceramic_atom_angstrom": 2.39, "first_layer_to_nearest_ceramic_atom": {"Sr–W": {"least_angstrom": 3.18, "mean_angstrom": 3.26, "film_atoms": 8, "film_atoms_near_the_least": 8, "near_means_within_angstrom": 0.35}, "Sr–B": {"least_angstrom": 2.76, "mean_angstrom": 3.05, "film_atoms": 8, "film_atoms_near_the_least": 6, "near_means_within_angstrom": 0.35}}, "in_the_top_angstrom_of_a_cell_of_the_bare_face": "2 W and 1 B", "area_angstrom2": 121.6, "film_principal_strains": [-0.0167, -0.0294], "angle_as_laid_between_film_shortest_in_plane_bond_and_face_shortest_repeat_degrees": 7.6, "k_mesh": [4, 2, 1], "crystals": ["W₂B is indexed in I4/mcm, with a = 5.551 Å, c = 4.748 Å, as DFT relaxed it. It started from the Crystallography Open Database's entry 1511333, which PET-MAD relaxed first."], "structure_relaxed_by_PET_MAD": {"cell_angstrom": [[-5.816, 4.42, 0.0], [-10.075, -13.259, 0.0], [0.0, 0.0, 33.511]], "elements": ["W", "W", "W", "W", "W", "W", "B", "B", "B", "B", "B", "B", "W", "W", "W", "W", "W", "W", "W", "W", "W", "W", "W", "W", "B", "B", "B", "B", "B", "B", "W", "W", "W", "W", "W", "W", "W", "W", "W", "W", "W", "W", "B", "B", "B", "B", "B", "B", "W", "W", "W", "W", "W", "W", "W", "W", "W", "W", "W", "W", "B", "B", "B", "B", "B", "B", "W", "W", "W", "W", "W", "W", "W", "W", "W", "W", "W", "W", "B", "B", "B", "B", "B", "B", "W", "W", "W", "W", "W", "W", "W", "W", "W", "W", "W", "W", "B", "B", "B", "B", "B", "B", "W", "W", "W", "W", "W", "W", "Sr", "Sr", "Sr", "Sr", "Sr", "Sr", "Sr", "Sr", "Sr", "Sr", "Sr", "Sr", "Sr", "Sr", "Sr", "Sr", "Sr", "Sr", "Sr", "Sr", "Sr", "Sr", "Sr", "Sr", "Sr", "Sr", "Sr", "Sr", "Sr", "Sr", "Sr", "Sr"], "positions_angstrom": [[-8.797, -5.006, 5.5], [-4.21, -5.006, 5.5], [-5.439, -0.586, 5.5], [-0.852, -0.586, 5.5], [-12.156, -9.425, 5.5], [-7.568, -9.425, 5.5], [-11.014, -5.557, 5.567], [-6.427, -5.557, 5.567], [-7.656, -1.138, 5.567], [-3.068, -1.138, 5.567], [-14.373, -9.977, 5.567], [-9.785, -9.977, 5.567], [-9.935, -7.671, 5.92], [-11.164, -3.251, 5.92], [-6.576, -3.251, 5.92], [-7.805, 1.168, 5.92], [-3.218, 1.168, 5.92], [-14.522, -7.671, 5.92], [-7.628, -6.966, 7.037], [-8.857, -2.546, 7.037], [-4.27, -2.546, 7.037], [-5.499, 1.873, 7.037], [-10.987, -11.385, 7.037], [-12.216, -6.966, 7.037], [-12.269, -4.597, 7.468], [-7.681, -4.597, 7.468], [-8.91, -0.177, 7.468], [-4.323, -0.177, 7.468], [-15.627, -9.016, 7.468], [-11.04, -9.016, 7.468], [-9.964, -5.193, 7.722], [-5.376, -5.193, 7.722], [-6.605, -0.774, 7.722], [-2.018, -0.774, 7.722], [-13.322, -9.613, 7.722], [-8.735, -9.613, 7.722], [-9.951, -7.557, 8.917], [-11.18, -3.137, 8.917], [-6.592, -3.137, 8.917], [-7.821, 1.282, 8.917], [-3.234, 1.282, 8.917], [-14.538, -7.557, 8.917], [-7.659, -8.123, 9.205], [-8.888, -3.704, 9.205], [-4.301, -3.704, 9.205], [-5.53, 0.716, 9.205], [-0.942, 0.716, 9.205], [-12.246, -8.123, 9.205], [-7.735, -5.764, 9.494], [-8.964, -1.344, 9.494], [-4.377, -1.344, 9.494], [-5.606, 3.076, 9.494], [-11.094, -10.183, 9.494], [-12.322, -5.764, 9.494], [-10.034, -5.139, 10.744], [-5.448, -5.149, 10.739], [-6.676, -0.734, 10.737], [-2.091, -0.733, 10.741], [-13.394, -9.564, 10.751], [-8.804, -9.557, 10.749], [-8.871, -7.211, 11.03], [-10.098, -2.807, 11.024], [-5.495, -2.818, 10.995], [-6.712, 1.599, 10.971], [-2.125, 1.605, 10.974], [-13.446, -7.213, 11.01], [-11.165, -7.771, 11.321], [-6.578, -7.779, 11.327], [-7.801, -3.354, 11.328], [-3.206, -3.345, 11.326], [-4.431, 1.081, 11.324], [-9.926, -12.183, 11.319], [-7.806, -5.717, 12.533], [-9.051, -1.298, 12.504], [-4.482, -1.293, 12.492], [-5.718, 3.13, 12.492], [-11.197, -10.132, 12.507], [-12.4, -5.714, 12.546], [-10.135, -6.291, 12.811], [-5.554, -6.282, 12.823], [-6.813, -1.825, 12.859], [-2.255, -1.803, 12.887], [-3.491, 2.613, 12.896], [-8.943, -10.685, 12.846], [-8.918, -8.318, 13.183], [-10.148, -3.921, 13.199], [-5.572, -3.904, 13.173], [-6.807, 0.545, 13.145], [-2.22, 0.556, 13.148], [-13.516, -8.286, 13.169], [-11.213, -7.723, 14.381], [-6.605, -7.712, 14.375], [-7.846, -3.277, 14.378], [-3.293, -3.279, 14.384], [-4.543, 1.128, 14.383], [-10.03, -12.132, 14.392], [-11.274, -5.385, 14.694], [-6.668, -5.398, 14.635], [-7.851, -0.985, 14.506], [-3.246, -0.995, 14.435], [-4.491, 3.425, 14.445], [-10.021, -9.801, 14.574], [-8.945, -5.837, 14.799], [-10.127, -1.418, 14.777], [-5.517, -1.452, 14.773], [-6.755, 2.929, 14.772], [-12.258, -10.314, 14.783], [-13.546, -5.861, 14.806], [-7.186, 0.178, 17.007], [-2.858, -0.2, 17.044], [-9.679, -3.455, 17.176], [-5.634, -3.872, 17.025], [-11.715, -6.621, 17.442], [-7.697, -7.261, 17.43], [-14.455, -9.593, 17.171], [-10.125, -10.319, 17.359], [-3.065, -2.84, 20.924], [-4.711, 1.022, 20.953], [-5.53, -6.184, 20.992], [-7.211, -2.301, 20.932], [-8.03, -9.526, 21.044], [-9.678, -5.644, 21.032], [-10.599, -12.811, 20.987], [-12.219, -8.964, 21.027], [-4.95, -1.428, 24.509], [-0.783, -1.98, 24.509], [-7.469, -4.743, 24.509], [-3.302, -5.295, 24.509], [-9.988, -8.057, 24.509], [-5.82, -8.61, 24.509], [-12.506, -11.372, 24.509], [-8.339, -11.925, 24.509], [-6.889, 0.045, 28.011], [-2.721, -0.507, 28.011], [-9.408, -3.27, 28.011], [-5.24, -3.822, 28.011], [-11.926, -6.584, 28.011], [-7.759, -7.137, 28.011], [-14.445, -9.899, 28.011], [-10.278, -10.451, 28.011]]}, "structure_relaxed_by_DFT": {"cell_angstrom": [[-5.816, 4.42, 0.0], [-10.075, -13.259, 0.0], [0.0, 0.0, 33.511]], "elements": ["W", "W", "W", "W", "W", "W", "B", "B", "B", "B", "B", "B", "W", "W", "W", "W", "W", "W", "W", "W", "W", "W", "W", "W", "B", "B", "B", "B", "B", "B", "W", "W", "W", "W", "W", "W", "W", "W", "W", "W", "W", "W", "B", "B", "B", "B", "B", "B", "W", "W", "W", "W", "W", "W", "W", "W", "W", "W", "W", "W", "B", "B", "B", "B", "B", "B", "W", "W", "W", "W", "W", "W", "W", "W", "W", "W", "W", "W", "B", "B", "B", "B", "B", "B", "W", "W", "W", "W", "W", "W", "W", "W", "W", "W", "W", "W", "B", "B", "B", "B", "B", "B", "W", "W", "W", "W", "W", "W", "Sr", "Sr", "Sr", "Sr", "Sr", "Sr", "Sr", "Sr", "Sr", "Sr", "Sr", "Sr", "Sr", "Sr", "Sr", "Sr", "Sr", "Sr", "Sr", "Sr", "Sr", "Sr", "Sr", "Sr", "Sr", "Sr", "Sr", "Sr", "Sr", "Sr", "Sr", "Sr"], "positions_angstrom": [[-8.797, -5.006, 5.5], [-4.21, -5.006, 5.5], [-5.439, -0.586, 5.5], [-0.852, -0.586, 5.5], [-12.156, -9.425, 5.5], [-7.568, -9.425, 5.5], [-11.014, -5.557, 5.567], [-6.427, -5.557, 5.567], [-7.656, -1.138, 5.567], [-3.068, -1.138, 5.567], [-14.373, -9.977, 5.567], [-9.785, -9.977, 5.567], [-9.935, -7.671, 5.92], [-11.164, -3.251, 5.92], [-6.576, -3.251, 5.92], [-7.805, 1.168, 5.92], [-3.218, 1.168, 5.92], [-14.522, -7.671, 5.92], [-7.628, -6.966, 7.037], [-8.857, -2.546, 7.037], [-4.27, -2.546, 7.037], [-5.499, 1.873, 7.037], [-10.987, -11.385, 7.037], [-12.216, -6.966, 7.037], [-12.269, -4.597, 7.468], [-7.681, -4.597, 7.468], [-8.91, -0.177, 7.468], [-4.323, -0.177, 7.468], [-15.627, -9.016, 7.468], [-11.04, -9.016, 7.468], [-9.964, -5.193, 7.722], [-5.376, -5.193, 7.722], [-6.605, -0.774, 7.722], [-2.018, -0.774, 7.722], [-13.322, -9.613, 7.722], [-8.735, -9.613, 7.722], [-9.951, -7.557, 8.917], [-11.18, -3.137, 8.917], [-6.592, -3.137, 8.917], [-7.821, 1.282, 8.917], [-3.234, 1.282, 8.917], [-14.538, -7.557, 8.917], [-7.659, -8.123, 9.205], [-8.888, -3.704, 9.205], [-4.301, -3.704, 9.205], [-5.53, 0.716, 9.205], [-0.942, 0.716, 9.205], [-12.246, -8.123, 9.205], [-7.735, -5.764, 9.494], [-8.964, -1.344, 9.494], [-4.377, -1.344, 9.494], [-5.606, 3.076, 9.494], [-11.094, -10.183, 9.494], [-12.322, -5.764, 9.494], [-10.034, -5.147, 10.75], [-5.448, -5.154, 10.746], [-6.68, -0.731, 10.733], [-2.094, -0.726, 10.733], [-13.396, -9.56, 10.741], [-8.804, -9.563, 10.753], [-8.848, -7.235, 10.984], [-10.075, -2.826, 10.981], [-5.49, -2.825, 10.971], [-6.72, 1.6, 10.962], [-2.133, 1.604, 10.967], [-13.433, -7.23, 10.978], [-11.157, -7.745, 11.318], [-6.564, -7.75, 11.326], [-7.796, -3.332, 11.32], [-3.212, -3.326, 11.313], [-4.443, 1.099, 11.308], [-9.929, -12.157, 11.312], [-7.833, -5.714, 12.506], [-9.073, -1.293, 12.484], [-4.496, -1.285, 12.469], [-5.731, 3.137, 12.468], [-11.216, -10.126, 12.486], [-12.428, -5.711, 12.519], [-10.186, -6.238, 12.882], [-5.604, -6.218, 12.912], [-6.831, -1.792, 12.891], [-2.252, -1.789, 12.884], [-3.488, 2.625, 12.887], [-8.984, -10.645, 12.905], [-8.917, -8.285, 13.161], [-10.145, -3.881, 13.175], [-5.57, -3.868, 13.151], [-6.803, 0.559, 13.127], [-2.216, 0.56, 13.133], [-13.521, -8.274, 13.149], [-11.226, -7.748, 14.356], [-6.613, -7.746, 14.373], [-7.858, -3.302, 14.366], [-3.296, -3.291, 14.354], [-4.539, 1.125, 14.357], [-10.026, -12.155, 14.371], [-11.233, -5.423, 14.598], [-6.627, -5.426, 14.53], [-7.84, -0.999, 14.454], [-3.265, -1.001, 14.424], [-4.514, 3.415, 14.424], [-10.008, -9.852, 14.47], [-8.924, -5.819, 14.789], [-10.099, -1.376, 14.778], [-5.514, -1.405, 14.764], [-6.766, 2.969, 14.761], [-12.286, -10.274, 14.767], [-13.524, -5.821, 14.793], [-7.321, 0.184, 16.992], [-2.942, -0.152, 17.05], [-9.844, -3.522, 17.112], [-5.759, -3.887, 16.978], [-11.805, -6.616, 17.404], [-7.775, -7.219, 17.437], [-14.527, -9.589, 17.176], [-10.179, -10.263, 17.288], [-3.125, -2.819, 20.829], [-4.78, 1.039, 20.86], [-5.562, -6.178, 20.909], [-7.266, -2.302, 20.832], [-8.074, -9.511, 20.948], [-9.727, -5.636, 20.942], [-10.658, -12.79, 20.905], [-12.269, -8.954, 20.936], [-4.971, -1.406, 24.458], [-0.803, -1.959, 24.458], [-7.49, -4.721, 24.458], [-3.322, -5.273, 24.458], [-10.008, -8.036, 24.458], [-5.841, -8.588, 24.458], [-12.527, -11.35, 24.458], [-8.36, -11.903, 24.458], [-6.91, 0.067, 27.96], [-2.742, -0.486, 27.96], [-9.428, -3.248, 27.96], [-5.261, -3.8, 27.96], [-11.947, -6.562, 27.96], [-7.78, -7.115, 27.96], [-14.466, -9.877, 27.96], [-10.298, -10.43, 27.96]]}, "work_of_adhesion_is_capped": "The calculated work to part is larger than the metal's own work of cohesion, so the work of adhesion is the latter. The work to part is the interface's, and a margin of under about 0.1 J/m² doesn't settle which would break first.", "run_times": ["search of a film's placings with PET-MAD (140 atoms): 165 s on 16 vCPUs (Intel Xeon).", "r²SCAN+rVV10 relaxation of a slab, 5 runs (32 to 140 atoms): 19 to 849 s each on 16 vCPUs (AMD EPYC, Intel Xeon)."]}